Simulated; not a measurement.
{"formula": "GaO", "space_group": "P4_12_12", "property": "elastic stiffness", "method": {"name": "r²SCAN, from the stresses under strains of about 1% with the atoms relaxed, at 0 K", "program": "dft", "known_error": "In our tests of r²SCAN on semiconductors and insulators without moments, the bulk modulus was typically 6% from the measured one (167 crystals), and the shear modulus 4%, mostly too high (57)."}, "notes": ["The constants are the independent ones, in Voigt's notation, with x along a and y in the plane of a and b.", "The first three moduli are a polycrystal's, as Hill's means of Reuss's and Voigt's bounds, and they give the sound speeds and the Debye temperature. The hydrostatic bulk modulus is a single crystal's, in the limit of zero pressure. The minimum conductivity is Cahill's estimate of what vibrations alone would carry in the same solid fully disordered, at high temperature, and isn't the crystal's.", "An elastically stable crystal can still have unstable vibrations.", "The remaining notes are on the crystal's structure and ground state.", "The crystal lies 61 meV per atom above another structure of this formula, one from our own calculations in space group Pbca.", "The gap in r²SCAN is typically 20 to 30% too narrow, by our tests."], "caution": "Some of these results are doubtful; see the notes after them.", "structure": {"cell": {"a": 5.351, "c": 8.961}, "sites": [["Ga", "8b", 0.0532, 0.1641, 0.1523], ["O", "8b", 0.0587, 0.7375, 0.4604]], "relaxed_in": "r²SCAN", "starting_structure": "a calculated one from the Alexandria database"}, "values": {"bulk_modulus_GPa": 101, "shear_modulus_GPa": 36.4, "young_modulus_GPa": 97.5, "poisson_ratio": 0.34, "elastically_stable": true, "elastic_constants_GPa": {"C11": 112, "C12": 89.0, "C13": 80.7, "C33": 213, "C44": 44.6, "C66": 62.9}, "density_g_per_cm3": 4.44, "hydrostatic_bulk_modulus_GPa": 98.0, "bulk_modulus_bounds_GPa": [98.0, 104], "shear_modulus_bounds_GPa": [29.9, 42.9], "universal_anisotropy_index": 2.2, "bulk_over_shear_modulus": 2.78, "young_moduli_along_x_y_z_GPa": [40.0, 40.0, 148], "linear_compressibilities_along_x_y_z_per_TPa": [4.43, 4.43, 1.34], "longitudinal_sound_speed_km_per_s": 5.81, "transverse_sound_speed_km_per_s": 2.86, "mean_sound_speed_km_per_s": 3.21, "debye_temperature_K": 380, "minimum_lattice_thermal_conductivity_W_per_m_K": 1.0}, "ground_state": {"method": "r²SCAN", "program": "dft", "energy_above_hull_meV_per_atom": 61, "magnetic_order": "none"}, "notes_on_the_results": {"notes": ["The crystal is so anisotropic that its polycrystal's shear modulus, and what follows from that, is only a rough guide."]}, "run_times": {"this_property": ["r²SCAN relaxation in a fixed cell for the elastic constants, 4 runs (16 atoms, 72 k-points): from 12 s (4 steps) to 23 s (5 steps) on 16 vCPUs (AMD EPYC), summing to 72 s.", "r²SCAN relaxation in a fixed cell for the elastic constants (16 atoms, 72 k-points, 2 steps): 17 s on 4 vCPUs (AMD EPYC).", "Together these used 20 vCPU-minutes."]}}